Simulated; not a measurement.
{"material": "amorphous Si₀.₈Ga₀.₂O₁.₉ on monolayer WS₂", "family": "amorphous insulators on monolayer channels", "design": {"channel": "WS2", "host": "Si", "guest": "Ga", "share": 0.2, "nitrogen": 0}, "what": "one periodic stack of amorphous Si₀.₈Ga₀.₂O₁.₉ and monolayer WS₂, with two interfaces", "formula": "Ga8W12H8O80S24Si32", "method": "A stack is periodic, with one perfect trigonal prismatic sheet of 12 formula units between the two faces of a film of the insulator. The film was melted and quenched alone by the learned potential PET-MAD, with every mass set to 25 u, and four hydrogens on each face, which extra anions balance (two H₂O in an oxide). Restraints kept it within 21 Å, the anions apart, and each hydrogen on an anion near its face. That potential, with D3's dispersion, laid the sheet on the film and set the stack's height. Then r²SCAN+rVV10 relaxed its atoms for up to about eight steps at Γ, and r²SCAN at one other k-point lined up the sheet and the film's middle by the potentials at their atoms. The insulator's edges are medians over 6 cells of the glass alone, which PET-MAD quenched and r²SCAN relaxed. They are from PBE0 with 1/ε∞ of exact exchange, in one snapshot of PET-MAD's zero-point and 300 K vibrations. The sheet is cut from the 2H crystal, as r²SCAN+rVV10 relaxes that. Its edges are the free sheet's in HSE06, each moved as spin–orbit coupling moves r²SCAN's. The code is our DFT code, but for the crystal, the spin–orbit shifts and the glass's ε∞, which are VASP's.", "check_against_measurements": {"summary": "This method failed its check, against 20 barriers for holes by photoemission on MoS₂ and WS₂ of one or more layers. A change of insulator was 1.31 eV off (root mean square), where 0.5 was allowed and predicting no change gives 1.28. The values were 1.0 eV off, and the worst, one each of TiO₂ and ZnO, 2.5 eV. Three changes of channel on silica were 0.95 eV off, against 0.57. Six conduction edges by internal photoemission were from 0.4 eV too low to 1.4 eV too high. These figures are from before hydrogen was tethered to the anions in the melt. The channel's gap, which the barrier for electrons subtracts, is unchecked, as are the density, the permittivity and the bonds.", "properties": {}}, "caveats": ["The barriers rest on the dipoles of the film's faces, which the potential and the assumed amount of hydrogen set, and the standard errors leave that out. The potential feels no long-range field, and nothing keeps a film unpolarised. So a stack's barriers are for the film's middle, between faces whose own can differ by 2 eV. An insulator that is grown on a sheet may meet it quite differently, and its screening of the sheet's gap isn't included.", "A stack has a gap if r²SCAN gives it over 0.3 eV at its one k-point. The others are averaged in, and the mean is unsound if they are the majority.", "By our own rule, a cell is partly crystallised if its cations' strongest Bragg peak is over half a perfect crystal's. Glassy ones have 0.15 to 0.4 of it, and some lie between.", "The hybrid's gaps of these glasses can miss those of real films by about 2 eV either way. Silica's is 9.9 eV against a measured 8.9 (Afanas'ev and Stesmans, 2000).", "The quick quench leaves defects in some films, such as molecules of water, or silicon with under four anions."], "against_photoemission": "This very pair wasn't compared. In the check's SiO₂ on monolayer WS₂, the barrier for holes is 0.97 eV above one group's measured value. In the check's SiO₂ on multilayer WS₂, the insulator's conduction edge over the channel's valence edge is 0.59 eV above one group's measured value, and the barrier for holes is 0.85 eV above one group's measured value. This design may miss by another amount.", "this_stack": {"electron_barrier_ev": 1.967, "hole_barrier_ev": 4.164, "r2scan_gap_at_one_k_point_ev": 2.502}, "mean_of_all_stacks": {"electron_barrier_ev": 1.771, "hole_barrier_ev": 4.358, "percent_with_a_gap": 93.75}, "partly_crystallised": false, "strongest_bragg_peak_of_the_cations": 0.265, "closest_pair_across_without_hydrogen": {"atoms": "S–O", "angstrom": 2.93}, "hydrogens_on_no_anion": 0, "oxygens_with_two_or_more_hydrogens": 1, "silicons_with_under_four_anions": 0, "quench_ps": 14.1, "structure_from_learned_potential": {"lattice_angstrom": [[10.97, 0.0, 0.0], [-5.485, 9.5, 0.0], [0.0, 0.0, 25.766]], "sites_fractional": [["W", 0.1697, 0.6667, 0.0608], ["S", 0.8362, 0.3324, 0.0014], ["S", 0.8364, 0.3337, 0.1227], ["W", 0.3367, 0.9992, 0.0614], ["S", 0.0025, 0.6659, 0.0006], ["S", 0.0041, 0.6666, 0.1218], ["W", 0.1698, 0.1659, 0.062], ["S", 0.8371, 0.8335, 0.001], ["S", 0.8364, 0.8326, 0.1221], ["W", 0.3376, 0.4997, 0.0613], ["S", 0.0027, 0.1672, 0.0024], ["S", 0.003, 0.1664, 0.1224], ["W", 0.5038, 0.8324, 0.0608], ["S", 0.1693, 0.4984, 0.0009], ["S", 0.171, 0.5015, 0.1211], ["W", 0.5036, 0.3328, 0.0618], ["S", 0.1698, 0.9995, 0.0013], ["S", 0.1698, 0.9992, 0.122], ["W", 0.6695, 0.6658, 0.0613], ["S", 0.3362, 0.3312, 0.0017], ["S", 0.3364, 0.3334, 0.1222], ["W", 0.8359, 0.9992, 0.0619], ["S", 0.5031, 0.6652, 0.0003], ["S", 0.5033, 0.6668, 0.1219], ["W", 0.6698, 0.1662, 0.062], ["S", 0.3368, 0.8331, 0.0002], ["S", 0.3376, 0.8319, 0.1207], ["W", 0.8364, 0.4993, 0.0615], ["S", 0.5034, 0.1662, 0.0011], ["S", 0.5021, 0.1652, 0.1223], ["W", 0.0032, 0.8324, 0.0615], ["S", 0.6699, 0.499, 0.0009], ["S", 0.6704, 0.5003, 0.1221], ["W", 0.0022, 0.3331, 0.0621], ["S", 0.6708, 0.0004, 0.0009], ["S", 0.6688, 0.9984, 0.122], ["O", 0.946, 0.1189, 0.8145], ["O", 0.2154, 0.0496, 0.5549], ["O", 0.055, 0.9445, 0.8209], ["Ga", 0.8241, 0.3082, 0.358], ["O", 0.7663, 0.1107, 0.4012], ["O", 0.3793, 0.6804, 0.6258], ["O", 0.7996, 0.5769, 0.4698], ["O", 0.9814, 0.679, 0.8385], ["Si", 0.9951, 0.1748, 0.5653], ["Si", 0.5256, 0.2557, 0.6396], ["O", 0.3848, 0.7164, 0.7388], ["O", 0.6715, 0.7655, 0.2977], ["Si", 0.6021, 0.1599, 0.7433], ["O", 0.8283, 0.9053, 0.3735], ["Si", 0.143, 0.8187, 0.6747], ["O", 0.0031, 0.1735, 0.352], ["O", 0.9864, 0.3729, 0.3972], ["Si", 0.3347, 0.7965, 0.5187], ["O", 0.352, 0.1851, 0.6382], ["O", 0.3788, 0.4875, 0.5711], ["Si", 0.7254, 0.5096, 0.4127], ["O", 0.4412, 0.8019, 0.4723], ["Si", 0.8942, 0.5097, 0.8365], ["O", 0.2241, 0.2238, 0.8107], ["O", 0.4699, 0.3472, 0.5202], ["O", 0.1819, 0.0731, 0.46], ["Si", 0.7007, 0.8522, 0.6835], ["O", 0.9268, 0.754, 0.5526], ["Si", 0.6724, 0.5615, 0.6841], ["O", 0.2367, 0.8683, 0.2219], ["O", 0.206, 0.4517, 0.3392], ["O", 0.6897, 0.0617, 0.5144], ["O", 0.8437, 0.4825, 0.5625], ["O", 0.6644, 0.1827, 0.3204], ["O", 0.4183, 0.6203, 0.2865], ["O", 0.6994, 0.8454, 0.4758], ["Si", 0.3242, 0.3906, 0.8262], ["O", 0.6861, 0.5165, 0.7426], ["Ga", 0.751, 0.2647, 0.5529], ["O", 0.6171, 0.8268, 0.5689], ["O", 0.5217, 0.9949, 0.7573], ["Ga", 0.1435, 0.337, 0.6666], ["O", 0.5608, 0.9023, 0.3312], ["Ga", 0.0941, 0.7988, 0.7904], ["O", 0.926, 0.4431, 0.8879], ["O", 0.8993, 0.2442, 0.5763], ["Si", 0.6133, 0.4157, 0.793], ["O", 0.1157, 0.2399, 0.5209], ["O", 0.1915, 0.3099, 0.4239], ["O", 0.2486, 0.632, 0.5367], ["O", 0.5741, 0.4192, 0.6519], ["O", 0.5548, 0.7225, 0.3942], ["O", 0.6609, 0.5842, 0.5531], ["O", 0.7282, 0.4622, 0.8388], ["Si", 0.5365, 0.7871, 0.2868], ["O", 0.3058, 0.4443, 0.7016], ["O", 0.0776, 0.0984, 0.8975], ["Si", 0.8827, 0.0624, 0.3921], ["O", 0.4261, 0.1172, 0.4846], ["Si", 0.8096, 0.5998, 0.5319], ["O", 0.5601, 0.2518, 0.7806], ["Si", 0.5346, 0.2846, 0.4786], ["O", 0.1563, 0.457, 0.2436], ["Ga", 0.8559, 0.1035, 0.7547], ["O", 0.9542, 0.0808, 0.4485], ["Si", 0.2814, 0.5562, 0.5855], ["Si", 0.7289, 0.939, 0.5276], ["O", 0.0974, 0.6984, 0.6317], ["O", 0.565, 0.3794, 0.4272], ["O", 0.4231, 0.8919, 0.5696], ["Si", 0.0994, 0.3324, 0.3784], ["Si", 0.1173, 0.1779, 0.4635], ["Si", 0.952, 0.395, 0.7283], ["O", 0.1227, 0.5215, 0.7218], ["O", 0.7693, 0.2111, 0.7487], ["O", 0.1391, 0.4367, 0.6112], ["Ga", 0.9048, 0.8121, 0.6155], ["O", 0.8378, 0.9097, 0.6467], ["Si", 0.3709, 0.8567, 0.7462], ["Si", 0.5356, 0.0366, 0.3409], ["O", 0.8011, 0.4507, 0.3782], ["Si", 0.6953, 0.7543, 0.3603], ["O", 0.5946, 0.2314, 0.5889], ["Si", 0.0753, 0.1053, 0.8345], ["O", 0.4853, 0.5824, 0.4813], ["O", 0.9291, 0.4503, 0.7843], ["O", 0.1093, 0.938, 0.6428], ["O", 0.5, 0.0433, 0.4015], ["O", 0.3924, 0.9856, 0.305], ["O", 0.8881, 0.009, 0.5505], ["O", 0.6821, 0.2761, 0.4853], ["O", 0.8239, 0.6374, 0.6519], ["Si", 0.277, 0.5472, 0.7395], ["O", 0.8987, 0.3623, 0.2845], ["O", 0.4711, 0.8443, 0.2403], ["Si", 0.5397, 0.7341, 0.4555], ["O", 0.5596, 0.1803, 0.6859], ["Ga", 0.6346, 0.0948, 0.4502], ["O", 0.7235, 0.631, 0.3777], ["O", 0.2756, 0.4906, 0.7981], ["Si", 0.3343, 0.8527, 0.2657], ["O", 0.1015, 0.1709, 0.6168], ["O", 0.4835, 0.4331, 0.8121], ["Ga", 0.9253, 0.5434, 0.6292], ["Si", 0.5025, 0.8333, 0.6079], ["Si", 0.4999, 0.5046, 0.5321], ["O", 0.2343, 0.6984, 0.2932], ["O", 0.306, 0.4141, 0.8875], ["O", 0.0405, 0.7807, 0.7238], ["O", 0.9921, 0.2623, 0.7135], ["O", 0.3054, 0.8847, 0.6922], ["O", 0.873, 0.412, 0.6783], ["O", 0.2724, 0.8403, 0.7948], ["Si", 0.202, 0.0911, 0.6126], ["Si", 0.2522, 0.5588, 0.2917], ["O", 0.5948, 0.9057, 0.6594], ["O", 0.7515, 0.9218, 0.7396], ["Si", 0.2615, 0.0199, 0.4987], ["O", 0.6245, 0.6796, 0.6851], ["O", 0.2387, 0.8611, 0.4977], ["H", 0.1672, 0.4985, 0.2096], ["H", 0.9885, 0.3828, 0.2684], ["H", 0.2574, 0.9626, 0.2147], ["H", 0.8204, 0.2854, 0.2666], ["H", 0.9875, 0.8786, 0.8459], ["H", 0.0414, 0.1494, 0.9163], ["H", 0.022, 0.4647, 0.8915], ["H", 0.3271, 0.3619, 0.9125]]}, "structure_after_r2scan": {"lattice_angstrom": [[10.97, 0.0, 0.0], [-5.485, 9.5, 0.0], [0.0, 0.0, 25.766]], "sites_fractional": [["W", 0.1752, 0.671, 0.062], ["S", 0.8409, 0.3361, 0.0025], ["S", 0.8413, 0.337, 0.1244], ["W", 0.3419, 0.0031, 0.0627], ["S", 0.0075, 0.6699, 0.0015], ["S", 0.0092, 0.6704, 0.1236], ["W", 0.1749, 0.1698, 0.063], ["S", 0.8419, 0.837, 0.0019], ["S", 0.8416, 0.8362, 0.1237], ["W", 0.3425, 0.5037, 0.0625], ["S", 0.0076, 0.1713, 0.0031], ["S", 0.0081, 0.17, 0.1241], ["W", 0.5087, 0.8362, 0.0621], ["S", 0.1743, 0.5027, 0.0018], ["S", 0.1762, 0.5055, 0.1228], ["W", 0.5091, 0.3365, 0.0632], ["S", 0.1753, 0.0034, 0.002], ["S", 0.1751, 0.0035, 0.1235], ["W", 0.6751, 0.6698, 0.0627], ["S", 0.3423, 0.3357, 0.0025], ["S", 0.3419, 0.3371, 0.1238], ["W", 0.8412, 0.003, 0.0631], ["S", 0.5088, 0.6694, 0.0013], ["S", 0.5086, 0.6703, 0.1235], ["W", 0.675, 0.1697, 0.0633], ["S", 0.3422, 0.8374, 0.0011], ["S", 0.343, 0.836, 0.1225], ["W", 0.8418, 0.5035, 0.0629], ["S", 0.5092, 0.1701, 0.0021], ["S", 0.5078, 0.1692, 0.1241], ["W", 0.0084, 0.8366, 0.0627], ["S", 0.6752, 0.5028, 0.0019], ["S", 0.6754, 0.5038, 0.1239], ["W", 0.0076, 0.3371, 0.0634], ["S", 0.6759, 0.0043, 0.0019], ["S", 0.6741, 0.0019, 0.1239], ["O", 0.9469, 0.1182, 0.8125], ["O", 0.2108, 0.0467, 0.5536], ["O", 0.054, 0.9418, 0.8214], ["Ga", 0.8222, 0.3135, 0.3585], ["O", 0.759, 0.0967, 0.4021], ["O", 0.379, 0.6778, 0.6253], ["O", 0.7942, 0.576, 0.4695], ["O", 0.9801, 0.6744, 0.8374], ["Si", 0.9959, 0.1737, 0.5644], ["Si", 0.5264, 0.254, 0.6381], ["O", 0.3831, 0.7132, 0.7382], ["O", 0.6646, 0.7653, 0.297], ["Si", 0.6004, 0.1567, 0.7416], ["O", 0.8303, 0.9025, 0.3714], ["Si", 0.1422, 0.8176, 0.674], ["O", 0.999, 0.1737, 0.3516], ["O", 0.9728, 0.3598, 0.4021], ["Si", 0.3348, 0.7965, 0.5187], ["O", 0.3529, 0.1837, 0.636], ["O", 0.378, 0.4856, 0.5694], ["Si", 0.724, 0.5101, 0.4118], ["O", 0.4437, 0.8037, 0.4731], ["Si", 0.8921, 0.5052, 0.8349], ["O", 0.2237, 0.22, 0.8102], ["O", 0.474, 0.3494, 0.5181], ["O", 0.189, 0.0771, 0.4584], ["Si", 0.7, 0.8496, 0.6831], ["O", 0.9264, 0.7545, 0.5518], ["Si", 0.6729, 0.5598, 0.6831], ["O", 0.24, 0.8801, 0.2218], ["O", 0.1891, 0.4583, 0.3418], ["O", 0.689, 0.0599, 0.5152], ["O", 0.8439, 0.4828, 0.5612], ["O", 0.6598, 0.1876, 0.3241], ["O", 0.41, 0.6215, 0.291], ["O", 0.7013, 0.8448, 0.476], ["Si", 0.3233, 0.3875, 0.8249], ["O", 0.6883, 0.5156, 0.7415], ["Ga", 0.7528, 0.264, 0.5517], ["O", 0.6164, 0.8241, 0.5689], ["O", 0.5194, 0.9922, 0.7566], ["Ga", 0.1422, 0.3356, 0.6655], ["O", 0.5602, 0.9074, 0.331], ["Ga", 0.0918, 0.7972, 0.7899], ["O", 0.9242, 0.4355, 0.8851], ["O", 0.901, 0.2442, 0.5752], ["Si", 0.6126, 0.4135, 0.7913], ["O", 0.1158, 0.2373, 0.5198], ["O", 0.1892, 0.3101, 0.4229], ["O", 0.2489, 0.6318, 0.5363], ["O", 0.5745, 0.4169, 0.6513], ["O", 0.5547, 0.7289, 0.3938], ["O", 0.6608, 0.5848, 0.5536], ["O", 0.7261, 0.4578, 0.8375], ["Si", 0.5294, 0.7876, 0.288], ["O", 0.3046, 0.4417, 0.7005], ["O", 0.0749, 0.0971, 0.8969], ["Si", 0.8806, 0.0581, 0.3916], ["O", 0.4289, 0.1165, 0.4869], ["Si", 0.8087, 0.5999, 0.5316], ["O", 0.5584, 0.2496, 0.7784], ["Si", 0.5372, 0.2827, 0.4778], ["O", 0.152, 0.4599, 0.2456], ["Ga", 0.8548, 0.1012, 0.7531], ["O", 0.9564, 0.0758, 0.4471], ["Si", 0.2814, 0.5548, 0.5846], ["Si", 0.7288, 0.9375, 0.528], ["O", 0.0962, 0.6977, 0.6308], ["O", 0.5667, 0.373, 0.425], ["O", 0.4226, 0.8908, 0.5699], ["Si", 0.0909, 0.3305, 0.3797], ["Si", 0.1185, 0.1768, 0.4622], ["Si", 0.9495, 0.3915, 0.7265], ["O", 0.1208, 0.5185, 0.7205], ["O", 0.7675, 0.2077, 0.747], ["O", 0.1387, 0.4358, 0.6103], ["Ga", 0.9047, 0.8114, 0.615], ["O", 0.8379, 0.9086, 0.6465], ["Si", 0.369, 0.8534, 0.7456], ["Si", 0.5313, 0.0382, 0.3426], ["O", 0.8109, 0.4639, 0.3772], ["Si", 0.6919, 0.7543, 0.3593], ["O", 0.5965, 0.232, 0.5873], ["Si", 0.074, 0.1032, 0.8341], ["O", 0.4884, 0.5832, 0.4799], ["O", 0.925, 0.4473, 0.7819], ["O", 0.1094, 0.9376, 0.6421], ["O", 0.4951, 0.0402, 0.4034], ["O", 0.3897, 0.989, 0.3064], ["O", 0.8885, 0.0075, 0.5504], ["O", 0.6851, 0.275, 0.484], ["O", 0.8241, 0.6362, 0.6509], ["Si", 0.275, 0.5439, 0.7385], ["O", 0.8963, 0.3586, 0.2856], ["O", 0.4633, 0.8424, 0.2414], ["Si", 0.5415, 0.7362, 0.4554], ["O", 0.5583, 0.1756, 0.684], ["Ga", 0.6333, 0.0894, 0.4506], ["O", 0.7135, 0.6276, 0.3775], ["O", 0.2723, 0.486, 0.797], ["Si", 0.3304, 0.8573, 0.2664], ["O", 0.1017, 0.17, 0.6158], ["O", 0.4821, 0.4314, 0.8092], ["Ga", 0.925, 0.5418, 0.628], ["Si", 0.5019, 0.831, 0.6078], ["Si", 0.5013, 0.5052, 0.531], ["O", 0.2286, 0.7039, 0.2945], ["O", 0.3071, 0.4118, 0.8861], ["O", 0.0397, 0.7811, 0.723], ["O", 0.9904, 0.2593, 0.712], ["O", 0.3043, 0.8821, 0.6915], ["O", 0.8715, 0.4084, 0.6761], ["O", 0.2696, 0.8365, 0.7939], ["Si", 0.2017, 0.0899, 0.6115], ["Si", 0.244, 0.5631, 0.2937], ["O", 0.5942, 0.9036, 0.6592], ["O", 0.7507, 0.9187, 0.7393], ["Si", 0.2626, 0.0197, 0.4981], ["O", 0.6238, 0.677, 0.6841], ["O", 0.2386, 0.8605, 0.4972], ["H", 0.1658, 0.4965, 0.2105], ["H", 0.9863, 0.3833, 0.2685], ["H", 0.2294, 0.9613, 0.2258], ["H", 0.8178, 0.2865, 0.2661], ["H", 0.9891, 0.8771, 0.8473], ["H", 0.0405, 0.1489, 0.9163], ["H", 0.0214, 0.4639, 0.8909], ["H", 0.3273, 0.3598, 0.9114]]}, "definitions": "The barrier for holes is the channel's valence edge less the insulator's, and that for electrons is the insulator's conduction edge less the channel's. By our own rule, the glass's valence edge passes over one filled level for every 20 anions, which in oxides usually puts it 0.2 to 0.7 eV under the highest, and with nitrogen can put it further. Its conduction edge passes over up to as many empty levels that are spread over fewer than ten atoms.", "run_times": ["r²SCAN and HSE06 on the channel in our DFT code, 2 runs (3 to 12 atoms): 22 to 28 s each on 16 vCPUs (AMD EPYC, Intel Xeon).", "melt, quench and vibrations of the glass with PET-MAD, 6 runs (116 atoms): 928 to 2,333 s each on 4 vCPUs (AMD EPYC, Intel Xeon).", "r²SCAN relaxation of the glass in our DFT code, 6 runs (116 atoms): 116 to 770 s each on 16 vCPUs (AMD EPYC, Intel Xeon).", "levels of the glass in our DFT code, once with HSE06 and twice with dielectric-dependent PBE0, 6 runs (116 atoms): 387 to 1,150 s each on 16 vCPUs (AMD EPYC, Intel Xeon).", "melt and quench of the film with PET-MAD, 16 runs (128 atoms): 1,965 to 2,548 s each on 4 vCPUs (AMD EPYC).", "relaxation of the sheet on the film with PET-MAD and D3, 16 runs (164 atoms): 379 to 715 s each on 4 vCPUs (AMD EPYC).", "r²SCAN+rVV10 relaxation of the stack in our DFT code, 16 runs (164 atoms): 47 to 336 s each on 16 vCPUs (AMD EPYC, Intel Xeon)."]}